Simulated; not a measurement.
{"formula": "Ca5Pd2Ge", "space_group": "I4/mcm", "property": "a calculation that gave no result", "of": {"calculation": "magnetocrystalline anisotropy", "settings": {"functional": "r2SCAN", "self-consistent": false}}, "method": {"name": "magnetocrystalline anisotropy, for the crystal as relaxed in r²SCAN", "program": "dft"}, "caution": "The crystal's structure or ground state is in some doubt; see the notes after the results.", "structure": {"cell": {"a": 7.719, "c": 14.225}, "sites": [["Ca", "4c", 0, 0, 0], ["Ca", "16l", 0.1724, 0.6724, 0.142], ["Pd", "8h", 0.3766, 0.8766, 0], ["Ge", "4a", 0, 0, 0.25]], "relaxed_in": "r²SCAN", "starting_structure": "a calculated one from the Alexandria database"}, "ground_state": {"method": "r²SCAN", "program": "dft", "energy_above_hull_meV_per_atom": 29, "magnetic_order": "ferromagnetic", "kind_of_order_is_decided_in_this_method": false}, "notes_on_the_results": {"notes": ["The anisotropy is not settled, since the spins' response to spin–orbit coupling could not be solved.", "The remaining notes are on the crystal's structure and ground state.", "The magnetic order is undecided, since the lowest states are too close to rank with confidence. DFT often gives a metal weak moments that the real one lacks, so this one's may not be real."]}, "run_times": {"this_calculation": ["r²SCAN single point with force-theorem magnetic anisotropy, stopped by an error (16 atoms, 5×5×5 k-mesh, spin-polarised): 44 s on 16 vCPUs (AMD EPYC)."]}}